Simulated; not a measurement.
{"title": "The resistivity that dilute Sb adds to Ir", "method": "Plane-wave PAW DFT in our DFT code, at 570 eV with a Fermi–Dirac smearing of 0.1 eV. In a small cell of 64 sites, r²SCAN relaxed each defect from one or more shaken starts with no symmetry, and the lowest end was searched for lower electronic and magnetic states in each functional but LAK, which is run without spin, and only where r²SCAN finds no moment. A moment that gains under 0.01 eV is dropped. That form, and up to two within 0.2 eV of it, were then relaxed with their symmetry held in a large cell of 216 sites at the crystal's own lattice, which chose between them. The resistivity is that of a lone defect in the infinite metal, to all orders in the large cell's self-consistent potential (on 4×4×4 k-points), and is averaged over its equivalent sites and orientations. One at.% is one defect for each 100 of the crystal's atoms. PBEsol, RPBE and LAK take the same structure, scaled to their own volume of the crystal. It's the cold, dilute limit, with no phonons, clusters or Kondo effect, and with no spin–orbit coupling unless that is named.", "our tests": "In our r²SCAN tests on about ten symmetric defects in six good metals, a denser mesh or a smearing of 0.04 eV changed the resistivity by at most 2%, and a cell of half the size by at most 4% (or 5% for one very weak scatterer). On 28 impurities' places, about twice as many fresh starts of the same kinds found nothing lower by more than about 0.01 eV, but other kinds of start often did. The functionals' spread is no bound on the error. Where H, B, C, N, O, F, P, S, Cl or Ar stands for a host atom, it was also searched from farther off that site. That found a lower form or pair at about one site in five, as their records say. Other guests had that search only in a few roomy hosts. About 600 of the searched sites also had a wider search in VASP, which led to a still lower form or pair at about 4% of them, so some of the rest probably have one too.", "lab check": "This method passed its lab check on elemental metals. The main method differed from the measured residual resistivities of 67 solutes and vacancies, in 12 elemental metals, by 30% on average, where our limit for passing is 35%. The 6 vacancies were off by a factor of 1.6 on average (5 too high), and the 12 solutes in cobalt by a factor of 1.6 on average (11 too low). The worst was a magnetic solute, too low by a factor of 4.9 in r²SCAN, but within a quarter in three other functionals. The main method differed from 6 less certain values, among them Ru's only two, by a factor of 2.3 on average. We found no measurement for Rh, Ir or a compound.", "host": {"formula": "Ir", "structure": "fcc", "space group": "Fm-3m (225)", "a, b and c in r²SCAN, Å": [3.846, 3.846, 3.846]}, "defects": [{"defect": "Sb on the Ir site", "the added resistivity in the dilute limit, in µΩ·cm per at.%, as a mean over directions": {"r²SCAN": 4.25, "PBEsol": 4.23, "RPBE": 4.27, "LAK": 4.34}, "the methods' range, as % of their mean": 3, "that resistivity from the small cell, in r²SCAN": {"relaxed": 4.33, "with the host's atoms left on their sites": 4.13, "relaxed, with spin–orbit coupling": 4.92}, "the relaxed defect, in r²SCAN": {"nearest atoms' distances from it, Å (and those of their sites in the perfect crystal)": ["12 Ir at 2.76 (2.72)"], "largest move of a host atom, Å": 0.04, "swelling of the crystal at a fixed number of sites, Å³, from the stress": 5.3, "Bader charge, e": 1.04}, "search": {"starts": 1}}], "series": ["The resistivity of Sb in place of an atom in conductors for wiring", "The resistivity of foreign atoms on the Ir site of Ir"], "structures, in r²SCAN": {"crystal": {"primitive vectors, Å": [[0.0, 1.9228, 1.9228], [1.9228, 0.0, 1.9228], [1.9228, 1.9228, 0.0]], "atoms, Å": ["Ir 0 0 0"], "supercell, in primitive vectors": [[6, 0, 0], [0, 6, 0], [0, 0, 6]]}, "Sb on the Ir site": {"place in the crystal, Å": [0.0, 0.0, 0.0], "nearest atoms, from there": ["Sb 0 0 0", "Ir 1.95 1.95 0", "Ir -1.95 -1.95 0", "Ir 1.95 0 1.95", "Ir 0 -1.95 1.95", "Ir -1.95 0 -1.95", "Ir 0 1.95 -1.95", "Ir 0 1.95 1.95", "Ir -1.95 0 1.95", "Ir -1.95 1.95 0", "Ir 0 -1.95 -1.95", "Ir 1.95 0 -1.95", "Ir 1.95 -1.95 0", "Ir 0 0 3.845", "Ir 0 3.845 0", "Ir -3.845 0 0", "Ir 3.845 0 0", "Ir 0 -3.845 0", "Ir 0 0 -3.845"]}}, "run_times": ["r²SCAN relaxation of the perfect crystal in our DFT code (1 atoms): 4 s on 8 vCPUs (AMD EPYC).", "r²SCAN relaxations from several starts, without symmetry, in our DFT code (64 atoms): 683 s on 16 vCPUs (AMD EPYC).", "r²SCAN search for lower electronic states in our DFT code (64 atoms): 706 s on 16 vCPUs (AMD EPYC).", "PBEsol stresses of the perfect crystal, for its volume, in our DFT code (1 atoms): 7 s on 8 vCPUs (AMD EPYC).", "PBEsol search for lower electronic states in our DFT code (64 atoms): 426 s on 16 vCPUs (Intel Xeon).", "RPBE stresses of the perfect crystal, for its volume, in our DFT code (1 atoms): 7 s on 8 vCPUs (AMD EPYC).", "RPBE search for lower electronic states in our DFT code (64 atoms): 228 s on 16 vCPUs (AMD EPYC).", "r²SCAN relaxation in our DFT code (216 atoms): 110 s on 16 vCPUs (AMD EPYC).", "r²SCAN residual resistivity in our DFT code, 3 runs (64 to 216 atoms): 39 to 367 s each on 16 vCPUs (AMD EPYC).", "PBEsol residual resistivity in our DFT code (216 atoms): 903 s on 16 vCPUs (Intel Xeon).", "RPBE residual resistivity in our DFT code (216 atoms): 952 s on 16 vCPUs (Intel Xeon).", "LAK stresses of the perfect crystal, for its volume, in our DFT code (1 atoms): 8 s on 8 vCPUs (AMD EPYC).", "LAK residual resistivity in our DFT code (216 atoms): 381 s on 16 vCPUs (AMD EPYC).", "r²SCAN+SOC residual resistivity in our DFT code (64 atoms): 248 s on 16 vCPUs (AMD EPYC).", "r²SCAN single point on the perfect supercell in our DFT code, 2 runs (64 to 216 atoms): 8 to 52 s each on 16 vCPUs (AMD EPYC).", "PBEsol single point on the perfect supercell in our DFT code (216 atoms): 41 s on 16 vCPUs (AMD EPYC).", "RPBE single point on the perfect supercell in our DFT code (216 atoms): 55 s on 16 vCPUs (AMD EPYC).", "r²SCAN stresses of the perfect crystal, for its volume, in our DFT code (1 atoms): 6 s on 8 vCPUs (AMD EPYC)."]}